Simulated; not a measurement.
{"formula": "Ti8Ni3Ru", "space_group": "P4/mmm", "property": "relaxed structure and formation energy", "method": {"name": "r²SCAN", "program": "dft", "known_error": "On alloys and other crystals with few anions or none in our tests, it missed measured formation enthalpies by 0.05 eV per atom and volumes by 1.5% on average. Its competing phases and elements may have used any of our builds. Put on one zero, their energies agreed within 0.13 meV per atom in nine of ten, but about one magnetic run in fifty ended in another state."}, "notes": ["A learned potential took the relaxation's first steps, and DFT finished it. No distortion of lower symmetry was looked for, except any that an order of spins or orbitals brings, so the crystal may be unstable against one.", "The hull is built from a list of measured and predicted phases of these elements, in the same method. Most of those were relaxed by a learned potential and then loosely by DFT, which in a few left the potential's cell as it was.", "In our tests the cohesive energies of 22 transition metals missed by 0.4 eV per atom on average, and a compound carries its elements' errors in proportion.", "The states at the Fermi level are averaged over about 0.1 eV.", "A label such as Ti1 counts that element's sites, in the structure's order.", "The formation energy is relative to ω-Ti (lower in r²SCAN than its usual form), ferromagnetic fcc Ni and hcp Ru.", "Our list of phases has no other structure of this formula, so none was compared."], "structure": {"cell": {"a": 3.021, "c": 19.228}, "sites": [["Ti", "2g", 0, 0, 0.1706], ["Ti", "2g", 0, 0, 0.3269], ["Ti", "2h", 0.5, 0.5, 0.0783], ["Ti", "2h", 0.5, 0.5, 0.4201], ["Ni", "1a", 0, 0, 0], ["Ni", "2h", 0.5, 0.5, 0.2489], ["Ru", "1b", 0, 0, 0.5]], "relaxed_in": "r²SCAN", "before_relaxation": {"source": "a calculated one, made by putting other elements into a structure from the Materials Project or the Crystallography Open Database and relaxing it with the learned potential PET-OMat", "space_group": "P4/mmm", "cell": {"a": 3.032, "c": 19.323}, "sites": [["Ti", "2g", 0, 0, 0.1709], ["Ti", "2g", 0, 0, 0.3276], ["Ti", "2h", 0.5, 0.5, 0.0786], ["Ti", "2h", 0.5, 0.5, 0.42], ["Ni", "1a", 0, 0, 0], ["Ni", "2h", 0.5, 0.5, 0.2499], ["Ru", "1b", 0, 0, 0.5]]}}, "values": {"formation_energy_eV_per_atom": -0.344, "energy_above_hull_meV_per_atom": 10, "cohesive_energy_eV_per_atom": 5.15, "band_gap_eV": 0.0, "states_at_fermi_level_per_eV_per_atom": 0.74, "unenhanced_sommerfeld_coefficient_mJ_per_K2_per_mol_of_atoms": 1.73, "density_g_per_cm3": 6.24, "volume_Å3_per_atom": 14.63, "magnetic_order": "none", "dimensions_of_bonding": 3, "is_polar": false, "nearest_neighbours_Å": {"Ti–Ni": 2.61, "Ti–Ru": 2.63}, "neighbours": {"Ti1 and Ti3": "4 Ni at 2.61 Å and 9 Ti at 2.78 to 3.02 Å", "Ti2": "4 Ni at 2.61 Å, 9 Ti (4 at 2.79, 1 at 3.01 and 4 at 3.02 Å) and 1 Ru at 3.33 Å", "Ti4": "4 Ru at 2.63 Å and 9 Ti (4 at 2.79, 4 at 3.02 and 1 at 3.07 Å)", "Ni1 and Ni2": "8 Ti at 2.61 Å and 4 Ni at 3.02 Å", "Ru": "10 Ti (8 at 2.63 and 2 at 3.33 Å) and 4 Ru at 3.02 Å"}, "lowest_mixture_of_other_formulas": [{"formula": "Ti2Ni", "space_group": "Fd-3m", "share_of_atoms": 0.75, "formation_energy_eV_per_atom": -0.28, "structure_is_from": "the Materials Project"}, {"formula": "Ti3Ru2", "space_group": "I4/mmm", "share_of_atoms": 0.167, "formation_energy_eV_per_atom": -0.688, "structure_is_from": "our own calculations"}, {"formula": "Ti4Ru", "space_group": "R-3m", "share_of_atoms": 0.083, "formation_energy_eV_per_atom": -0.348, "structure_is_by_analogy": true}], "energy_above_that_mixture_meV_per_atom": 10}, "notes_on_the_results": {"notes": ["No lower state came from starting with parallel or opposed spins."]}, "run_times": {"relaxation_and_ground_state": ["The learned potential PET-OMat, first guess at the structure, which DFT may not use (12 atoms): 9 s on 4 vCPUs (Intel Xeon).", "r²SCAN single point, 9 runs (12 atoms): from 10 s (196 k-points, light settings) to 21 s (196 k-points, spin-polarised, light settings) on 4 vCPUs (AMD EPYC), summing to 2.5 min.", "r²SCAN single point, 3 runs (24 atoms, spin-polarised, light settings): from 16 s (128 k-points) to 47 s (98 k-points) on 16 vCPUs (AMD EPYC), summing to 89 s.", "r²SCAN relaxation, 2 runs (12 atoms): 12 s (242 k-points, 5 steps) and 15 s (512 k-points, 4 steps) on 16 vCPUs (AMD EPYC).", "r²SCAN single point with band energies (12 atoms, 242 k-points, bands at 147 k-points): 13 s on 16 vCPUs (AMD EPYC).", "Together these used 45 vCPU-minutes."]}}